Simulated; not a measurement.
{"formula": "AgTcO4", "space_group": "I4_1/a", "property": "Seebeck coefficient against doping and temperature", "of": {"carriers": "electrons"}, "method": {"name": "Boltzmann equation at a constant relaxation time, on HSE06's bands with spin–orbit coupling, as our own script fitted them to its levels and r²SCAN's", "program": "The DFT code and BoltzTraP2 26.3.1", "known_error": "In our only tests with gaps over 1 eV in r²SCAN, on three oxides and TiCoSb, whose gaps reach 2.2 eV, it fell short of all 14 measured coefficients, typically by a third."}, "notes": ["BoltzTraP2 interpolated the bands from 194 k-points that symmetry leaves distinct, and misses further points near the edges by about 1 meV.", "Each mass is that of one parabolic band with as many electrons and the same conductivity or Seebeck coefficient.", "The values without an axis are for grains of all orientations side by side.", "While one sign of carrier conducts, the coefficient depends on how the relaxation time changes with energy, and not on its length. The second set of values has scattering in proportion to the density of states, which in doped crystals missed measurements by more, nearly always falling short, and sometimes had the wrong sign.", "The highest power factor is sought among the dopings of 10¹⁷ to 10²¹ per cm³ that give the coefficient the carriers' own sign, and leave the Fermi level within 0.5 eV of the gap.", "Doping only moves the Fermi level in the static crystal's bands, which is crude at 10²¹ per cm³. Phonon drag and polarons are left out, and whether the crystal can be so doped or so heated isn't calculated.", "The remaining notes are on the crystal's structure and ground state.", "r²SCAN puts Cu's and Ag's filled d levels too high, so such a compound's gap is typically 0.8 to 1.5 eV too narrow, and can close."], "structure": {"origin_choice": 2, "cell": {"a": 5.292, "c": 11.596}, "sites": [["Ag", "4a", 0, 0.25, 0.125], ["Tc", "4b", 0, 0.25, 0.625], ["O", "16f", 0.1358, 0.0168, 0.7085]], "relaxed_in": "r²SCAN", "starting_structure": "a measured one from the Crystallography Open Database"}, "values": {"net_doping_per_cm3": [1e+18, 1e+19, 1e+20, 1e+21], "seebeck_coefficient_microvolt_per_K": {"300 K": [-589, -392, -204, -53], "600 K": [-672, -474, -278, -99], "900 K": [-716, -518, -321, -133]}, "seebeck_coefficient_with_scattering_by_density_of_states_microvolt_per_K": {"300 K": [-530, -334, -158, -36], "600 K": [-631, -433, -241, -70], "900 K": [-677, -479, -283, -97]}, "seebeck_coefficient_by_axis_microvolt_per_K": {"a": {"300 K": [-592, -395, -206, -55], "600 K": [-675, -477, -281, -101], "900 K": [-719, -520, -323, -135]}, "c": {"300 K": [-572, -376, -191, -43], "600 K": [-660, -462, -267, -85], "900 K": [-704, -505, -308, -121]}}, "conductivity_over_relaxation_time_1e18_per_ohm_m_s": {"300 K": [0.02, 0.2, 1.9, 17], "600 K": [0.018, 0.18, 1.8, 16], "900 K": [0.017, 0.16, 1.6, 15]}, "conductivity_over_relaxation_time_by_axis_1e18_per_ohm_m_s": {"a": {"300 K": [0.025, 0.25, 2.4, 21], "600 K": [0.023, 0.23, 2.2, 20], "900 K": [0.021, 0.21, 2.1, 19]}, "c": {"300 K": [0.011, 0.11, 1.0, 8.2], "600 K": [0.0091, 0.091, 0.88, 7.2], "900 K": [0.0078, 0.078, 0.76, 6.4]}}, "fermi_level_above_the_conduction_band_bottom_eV": {"300 K": [-0.11, -0.05, 0.02, 0.16], "600 K": [-0.28, -0.16, -0.04, 0.15], "900 K": [-0.47, -0.29, -0.11, 0.12]}, "conductivity_mass_in_electron_masses": {"300 K": [1.4, 1.4, 1.4, 1.7], "600 K": [1.6, 1.6, 1.6, 1.8], "900 K": [1.7, 1.7, 1.7, 1.9]}, "seebeck_mass_in_electron_masses": {"300 K": [2.1, 2.1, 2.1, 1.8], "600 K": [2.0, 2.0, 2.0, 1.8], "900 K": [1.9, 1.9, 1.9, 1.7]}, "highest_power_factor_over_relaxation_time_1e10_W_per_m_K2_s": {"300 K": 8.9, "600 K": 19, "900 K": 27}, "doping_at_that_power_factor_per_cm3": {"300 K": 2e+20, "600 K": 4e+20, "900 K": 6e+20}, "seebeck_coefficient_at_that_power_factor_microvolt_per_K": {"300 K": -145, "600 K": -163, "900 K": -171}, "gap_of_these_bands_eV": 2.69}, "ground_state": {"method": "r²SCAN", "program": "dft", "energy_above_hull_meV_per_atom": 0, "magnetic_order": "none"}, "notes_on_the_results": {"notes": ["The bands are r²SCAN's, corrected by a fit to HSE06's own levels at 38 k-points. Near the edges the fit misses a point that is left out of it by about 1 meV, on average.", "The bands have a gap of 2.69 eV, against a gap of 1.68 eV in r²SCAN with spin–orbit coupling.", "Within 0.3 eV of their bottom, the conduction bands have minima at a point near k = (0, 0, 0.52) (2 valleys). Here k is in the reciprocal axes of the conventional cell. Valleys with a barrier of under 15 meV between them count as one."]}, "run_times": {"this_property": ["r²SCAN+SOC single point with band energies, 5 runs (12 atoms, 75 k-points): from 5 s (bands at 8 k-points) to 22 s (bands at 99 k-points) on 16 vCPUs (AMD EPYC), summing to 66 s.", "Gaussian-process model of a hybrid's correction to the bands, 3 runs: 1 to 2 s each on 4 vCPUs (Intel Xeon), summing to 4 s.", "HSE06+SOC single point with band energies, 2 runs (12 atoms, 32 k-points, light settings): 84 s (bands at 12 k-points) and 1.8 min (bands at 18 k-points) on 16 vCPUs (AMD EPYC).", "BoltzTraP2, band interpolation and Boltzmann transport (12 atoms, 12 bands, 194 irreducible k-points): 7 s on 4 vCPUs (Intel Xeon).", "BoltzTraP2, band interpolation and search for valleys (12 atoms, 12 bands, 194 irreducible k-points): 3 s on 4 vCPUs (Intel Xeon).", "Together these used 70 vCPU-minutes."]}}